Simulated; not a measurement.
{"formula": "Sr5Sn2", "space_group": "Ibam", "property": "Bader charges", "method": {"name": "r²SCAN, with Bader's analysis of the density", "program": "our DFT code", "known_error": "In our tests on over 100 crystals, our DFT code's and VASP's mean charges of an element differed by 0.01 e in the median, and by about 0.3 e at most, in perchlorates, where our DFT code's match a calculation with all the electrons."}, "notes": ["Sites are numbered by element in the order of the structure's list, and are given only where an element's atoms differ by 0.05 e or more.", "A Bader charge is not an oxidation state: in a salt it's usually smaller, and in an alloy it also counts how the atoms share the space.", "Our own script averages the atoms' charges, and gives any maximum of the density on a bond between two like atoms of a non-metal or metalloid to those atoms.", "Electrons between the atoms, as in an electride, count as an atom's unless the density has a maximum there.", "The values leave out spin–orbit coupling."], "caution": "The crystal's structure or ground state is in some doubt; see the notes after the results.", "structure": {"cell": {"a": 8.972, "b": 16.356, "c": 7.4}, "sites": [["Sr", "4a", 0, 0, 0.25], ["Sr", "8g", 0, 0.2267, 0.25], ["Sr", "8j", 0.1515, 0.4182, 0], ["Sn", "8j", 0.2209, 0.6286, 0]], "relaxed_in": "r²SCAN", "starting_structure": "a calculated one from the Alexandria database"}, "values": {"mean_charges_e": {"Sr": 1.03, "Sn": -2.59}, "charges_of_unlike_sites_e": {"Sr1": 1.03, "Sr2": 1.19, "Sr3": 0.89}, "mean_basin_volumes_Å3": {"Sr": 27.8, "Sn": 66.3}}, "ground_state": {"method": "r²SCAN", "program": "our DFT code", "energy_above_hull_meV_per_atom": 84, "magnetic_order": "antiferromagnetic"}, "notes_on_the_results": {"notes": ["The remaining notes are on the crystal's structure and ground state.", "Another structure of this formula, one from Alexandria in space group C2/c, lies 29 meV per atom below the crystal.", "DFT often gives a metal weak moments that the real one lacks, so this one's may not be real."]}, "run_times": {"this_property": ["Our DFT code, r²SCAN single point with Bader charges (28 atoms, 80 k-points, spin-polarised): 2.7 min on 16 vCPUs (Intel Xeon)."]}}